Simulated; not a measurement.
{"material": "amorphous GaNdO₃ on Si", "family": "amorphous insulators on silicon, germanium and other cubic channels", "design": {"channel": "Si", "host": "Nd", "guest": "Ga", "share": 0.5, "nitrogen": 0}, "what": "one periodic stack of amorphous GaNdO₃ and Si(001), with two interfaces", "formula": "Ga23Nd23O85Si88", "method": "A stack is periodic, with two abrupt interfaces on Si(001), and has no native oxide, interlayer, hydrogen or fixed charge. The insulator has just enough extra anions to take the electrons of the faces' cut bonds. The insulator was melted and quenched between the faces by the learned potential PET-MAD, with every mass set to 25 u, under restraints that keep the channel whole, its back bonds free of anions, the anions apart and the film unpolarised. Then r²SCAN relaxed it for up to about eight steps at one k-point, with the channel's inner planes held, and lined up the two sides by the potentials at their atoms. The insulator's edges are medians over 6 cells of the glass alone, which PET-MAD quenched and r²SCAN relaxed. They are from PBE0 with 1/ε∞ of exact exchange, in one snapshot of PET-MAD's zero-point and 300 K vibrations. The channel's edges are HSE06's at r²SCAN's lattice, with the valence edge raised as spin–orbit coupling raises r²SCAN's. The code is our DFT code, but for the channel's lattice and spin–orbit shift and the glass's ε∞, which are VASP's.", "check_against_measurements": {"summary": "This method failed its check, against internal photoemission from one group on 12 channels and photoemission from seven groups on silicon. Between channels, a change in the insulator's conduction edge over the channel's valence edge was 0.68 eV off (root mean square), where 0.5 was allowed and predicting no change gives 0.70. A change of insulator was 0.69 eV off for electrons, against 0.64, and 0.87 for holes, against 0.92. Without silica, both were about twice as far off as predicting no change. Against internal photoemission, the conduction edges of insulators other than silica lay 0.5 eV too low on silicon, on average, and 0.5 eV too high on germanium. Barriers for holes were 0.7 eV too high on average, and Al₂O₃'s and HfO₂'s on silicon 0.9 to 2.3 eV too high. Nine of the alloy channels weren't compared, SiGe among them. The channel's gap, which the barrier for electrons subtracts, is unchecked, as are the density, the permittivity and the bonds.", "properties": {}}, "known_limit": "Where our DFT code holds a lanthanide's 4f shell in the core, it uses pslibrary's PAW files with an added f projector. That projector was set by agreement with VASP, so a repeat in VASP isn't wholly independent.", "caveats": ["The potential feels no long-range field, and it sets where the ions near the interface end up, and so the interface's dipole. Melting eight pairs again in r²SCAN moved their mean barriers by up to 0.7 eV, and the standard errors leave that out.", "A stack has a gap if r²SCAN gives it over 0.3 eV at its one k-point. The others are averaged in, and the mean is unsound if they are the majority.", "The learned potential treated Nd as La. DFT has Nd with its 4f shell in the core, so the edges leave out any 4f levels.", "By our own rule, a cell is partly crystallised if its cations' strongest Bragg peak is over half a perfect crystal's. Glassy ones have 0.15 to 0.4 of it, and some lie between.", "The hybrid's gaps of these glasses can miss those of real films by about 2 eV either way. Silica's is 9.9 eV against a measured 8.9 (Afanas'ev and Stesmans, 2000)."], "this_stack": {"electron_barrier_ev": 1.41, "hole_barrier_ev": 2.635, "r2scan_gap_at_one_k_point_ev": 1.19}, "mean_of_all_stacks": {"electron_barrier_ev": 1.195, "hole_barrier_ev": 2.85, "percent_with_a_gap": 80.0}, "partly_crystallised": false, "strongest_bragg_peak_of_the_cations": 0.16, "mean_atom_of_the_channel_faces": {"bonds_to_insulator_anions": 2.0, "bonds_to_insulator_cations": 0.0, "bonds_along_the_face": 0.0, "share_with_under_four_bonds": 0.0}, "largest_force_left_ev_angstrom": 0.146, "quench_ps": 13.8, "structure_from_learned_potential": {"lattice_angstrom": [[10.88, 0.0, 0.0], [0.0, 10.88, 0.0], [0.0, 0.0, 32.05]], "sites_fractional": [["Si", 0.0115, 0.0129, 0.4229], ["Si", 0.2232, 0.2166, 0.4292], ["Si", 0.0171, 0.515, 0.4279], ["Si", 0.2271, 0.7319, 0.4299], ["Si", 0.5193, 0.0062, 0.4251], ["Si", 0.7322, 0.2135, 0.4209], ["Si", 0.5173, 0.5112, 0.4203], ["Si", 0.7229, 0.7208, 0.4257], ["Si", 0.1259, 0.3697, 0.3864], ["Si", 0.3716, 0.1186, 0.3856], ["Si", 0.1251, 0.8705, 0.3838], ["Si", 0.3694, 0.6254, 0.3845], ["Si", 0.6263, 0.3665, 0.3815], ["Si", 0.8764, 0.1179, 0.3782], ["Si", 0.625, 0.8679, 0.3819], ["Si", 0.876, 0.6224, 0.3848], ["Si", 0.0001, 0.2531, 0.3399], ["Si", 0.2504, 0.9958, 0.3408], ["Si", 0.9979, 0.7489, 0.3407], ["Si", 0.2476, 0.4968, 0.3415], ["Si", 0.4949, 0.245, 0.3406], ["Si", 0.7478, 0.9937, 0.3384], ["Si", 0.4946, 0.7479, 0.3401], ["Si", 0.7522, 0.497, 0.3405], ["Si", 0.125, 0.125, 0.297], ["Si", 0.375, 0.375, 0.297], ["Si", 0.125, 0.625, 0.297], ["Si", 0.375, 0.875, 0.297], ["Si", 0.625, 0.125, 0.297], ["Si", 0.875, 0.375, 0.297], ["Si", 0.625, 0.625, 0.297], ["Si", 0.875, 0.875, 0.297], ["Si", 0.0, 0.0, 0.2546], ["Si", 0.25, 0.25, 0.2546], ["Si", 0.0, 0.5, 0.2546], ["Si", 0.25, 0.75, 0.2546], ["Si", 0.5, 0.0, 0.2546], ["Si", 0.75, 0.25, 0.2546], ["Si", 0.5, 0.5, 0.2546], ["Si", 0.75, 0.75, 0.2546], ["Si", 0.125, 0.375, 0.2122], ["Si", 0.375, 0.125, 0.2122], ["Si", 0.125, 0.875, 0.2122], ["Si", 0.375, 0.625, 0.2122], ["Si", 0.625, 0.375, 0.2122], ["Si", 0.875, 0.125, 0.2122], ["Si", 0.625, 0.875, 0.2122], ["Si", 0.875, 0.625, 0.2122], ["Si", 0.0, 0.25, 0.1697], ["Si", 0.25, 0.0, 0.1697], ["Si", 0.0, 0.75, 0.1697], ["Si", 0.25, 0.5, 0.1697], ["Si", 0.5, 0.25, 0.1697], ["Si", 0.75, 0.0, 0.1697], ["Si", 0.5, 0.75, 0.1697], ["Si", 0.75, 0.5, 0.1697], ["Si", 0.125, 0.125, 0.1273], ["Si", 0.375, 0.375, 0.1273], ["Si", 0.125, 0.625, 0.1273], ["Si", 0.375, 0.875, 0.1273], ["Si", 0.625, 0.125, 0.1273], ["Si", 0.875, 0.375, 0.1273], ["Si", 0.625, 0.625, 0.1273], ["Si", 0.875, 0.875, 0.1273], ["Si", 0.9992, 0.002, 0.0835], ["Si", 0.2501, 0.2526, 0.0835], ["Si", 0.0021, 0.4996, 0.0861], ["Si", 0.2467, 0.755, 0.0859], ["Si", 0.5007, 0.0018, 0.0845], ["Si", 0.7472, 0.2541, 0.0842], ["Si", 0.4993, 0.5018, 0.0833], ["Si", 0.7489, 0.7526, 0.0837], ["Si", 0.1286, 0.3844, 0.0414], ["Si", 0.3792, 0.1302, 0.0414], ["Si", 0.1295, 0.8808, 0.0411], ["Si", 0.375, 0.6368, 0.0438], ["Si", 0.6246, 0.3796, 0.0389], ["Si", 0.8765, 0.1333, 0.0417], ["Si", 0.6276, 0.8819, 0.0404], ["Si", 0.8833, 0.628, 0.0443], ["Si", 0.9809, 0.2806, 0.0007], ["Si", 0.2708, 0.9915, 0.9989], ["Si", 0.0246, 0.7333, 0.0013], ["Si", 0.2365, 0.5347, 0.0007], ["Si", 0.5218, 0.2306, 0.9964], ["Si", 0.7366, 0.0286, 0.9989], ["Si", 0.4748, 0.7804, 0.0], ["Si", 0.7768, 0.4911, 0.0016], ["O", 0.8685, 0.1716, 0.6295], ["O", 0.6219, 0.1222, 0.9841], ["Ga", 0.0854, 0.646, 0.7792], ["O", 0.6641, 0.9522, 0.8505], ["Ga", 0.5898, 0.2781, 0.5753], ["Ga", 0.3554, 0.7558, 0.7656], ["O", 0.6267, 0.2047, 0.8053], ["O", 0.7868, 0.9779, 0.9549], ["O", 0.7751, 0.397, 0.6623], ["O", 0.218, 0.5367, 0.5608], ["Ga", 0.3649, 0.7959, 0.6784], ["Nd", 0.1132, 0.927, 0.7986], ["O", 0.2192, 0.2561, 0.7392], ["Ga", 0.6185, 0.2381, 0.7462], ["Nd", 0.6119, 0.9144, 0.9155], ["O", 0.5003, 0.7344, 0.6467], ["Ga", 0.6707, 0.7268, 0.6635], ["Nd", 0.9079, 0.3721, 0.899], ["O", 0.7384, 0.5582, 0.9575], ["Ga", 0.734, 0.2348, 0.6616], ["O", 0.0639, 0.0233, 0.7303], ["Nd", 0.7618, 0.989, 0.497], ["Nd", 0.8569, 0.9588, 0.7085], ["O", 0.7422, 0.7537, 0.8967], ["Nd", 0.881, 0.4787, 0.7195], ["Nd", 0.3128, 0.0917, 0.7013], ["O", 0.9153, 0.3029, 0.5486], ["O", 0.4915, 0.94, 0.47], ["O", 0.5728, 0.2184, 0.6341], ["Ga", 0.8544, 0.1613, 0.571], ["Ga", 0.0273, 0.2383, 0.6471], ["O", 0.3439, 0.4602, 0.7875], ["O", 0.7096, 0.4102, 0.5261], ["O", 0.8426, 0.3584, 0.8317], ["O", 0.2291, 0.723, 0.8009], ["O", 0.6306, 0.1072, 0.4379], ["O", 0.0852, 0.8114, 0.5663], ["Nd", 0.8338, 0.1232, 0.8246], ["Ga", 0.0779, 0.7372, 0.6831], ["O", 0.4702, 0.2815, 0.9513], ["O", 0.1205, 0.6237, 0.4438], ["O", 0.583, 0.5059, 0.8265], ["Ga", 0.0612, 0.1882, 0.7401], ["O", 0.4729, 0.3951, 0.7024], ["Nd", 0.2363, 0.4601, 0.7101], ["O", 0.1461, 0.1214, 0.6474], ["O", 0.3794, 0.9671, 0.643], ["O", 0.9675, 0.8429, 0.6593], ["O", 0.1934, 0.8802, 0.8829], ["O", 0.2102, 0.0575, 0.9594], ["O", 0.4922, 0.1309, 0.7367], ["O", 0.0499, 0.571, 0.6843], ["O", 0.8726, 0.3812, 0.9865], ["O", 0.6241, 0.61, 0.4342], ["O", 0.4661, 0.4505, 0.4626], ["Nd", 0.0842, 0.6584, 0.5225], ["Nd", 0.5084, 0.5235, 0.928], ["Ga", 0.3232, 0.2124, 0.5246], ["O", 0.5599, 0.6102, 0.5313], ["Nd", 0.803, 0.7893, 0.826], ["O", 0.3296, 0.0423, 0.5333], ["Nd", 0.8809, 0.8281, 0.595], ["O", 0.6434, 0.3257, 0.8863], ["Ga", 0.7075, 0.6963, 0.526], ["O", 0.0332, 0.2404, 0.9557], ["O", 0.3071, 0.4828, 0.96], ["O", 0.126, 0.4059, 0.8798], ["O", 0.6817, 0.1426, 0.5611], ["O", 0.7385, 0.1586, 0.7118], ["O", 0.8978, 0.159, 0.8894], ["Ga", 0.8475, 0.6762, 0.9309], ["O", 0.2634, 0.7865, 0.4768], ["O", 0.1859, 0.1442, 0.8756], ["Nd", 0.5528, 0.9523, 0.6028], ["O", 0.4704, 0.3086, 0.5356], ["O", 0.3219, 0.9961, 0.8135], ["O", 0.3756, 0.5932, 0.879], ["O", 0.3868, 0.3356, 0.8696], ["Ga", 0.3702, 0.8943, 0.5075], ["O", 0.9542, 0.7848, 0.96], ["Nd", 0.235, 0.2781, 0.9294], ["O", 0.8655, 0.6449, 0.5442], ["Nd", 0.153, 0.6559, 0.88], ["O", 0.3785, 0.8904, 0.9851], ["O", 0.7131, 0.6525, 0.7127], ["O", 0.0026, 0.6965, 0.8261], ["Nd", 0.4091, 0.6202, 0.5864], ["O", 0.9465, 0.9407, 0.8457], ["O", 0.277, 0.2614, 0.473], ["Ga", 0.8529, 0.3595, 0.4991], ["O", 0.0497, 0.3829, 0.6188], ["O", 0.2181, 0.775, 0.6515], ["O", 0.4509, 0.0716, 0.8921], ["O", 0.9638, 0.5834, 0.907], ["O", 0.3498, 0.8913, 0.7284], ["O", 0.9881, 0.2887, 0.7015], ["Nd", 0.2034, 0.9691, 0.5972], ["O", 0.7487, 0.7681, 0.4735], ["Ga", 0.6768, 0.364, 0.8257], ["Nd", 0.8272, 0.476, 0.5971], ["Nd", 0.5479, 0.5537, 0.7493], ["O", 0.7602, 0.6562, 0.6218], ["O", 0.0313, 0.176, 0.7962], ["O", 0.1144, 0.1148, 0.4384], ["Nd", 0.0128, 0.0099, 0.9154], ["O", 0.0804, 0.4837, 0.7666], ["O", 0.513, 0.7607, 0.7846], ["O", 0.229, 0.2422, 0.5696], ["O", 0.0451, 0.7685, 0.7409], ["Ga", 0.4168, 0.4839, 0.8375], ["O", 0.704, 0.8955, 0.6517], ["O", 0.6868, 0.8502, 0.5516], ["O", 0.1324, 0.6358, 0.9846], ["O", 0.9593, 0.4701, 0.4731], ["O", 0.9365, 0.9527, 0.4607], ["O", 0.6911, 0.3905, 0.7563], ["Ga", 0.5076, 0.2317, 0.8914], ["O", 0.5228, 0.7242, 0.956], ["O", 0.8042, 0.2358, 0.465], ["O", 0.5779, 0.4366, 0.6012], ["O", 0.3963, 0.8215, 0.5593], ["O", 0.7755, 0.9379, 0.7732], ["O", 0.3544, 0.6511, 0.7183], ["Ga", 0.2007, 0.3917, 0.5922], ["Nd", 0.1874, 0.3129, 0.8177], ["Ga", 0.4879, 0.3759, 0.6473], ["O", 0.3278, 0.4307, 0.6323], ["Ga", 0.295, 0.0142, 0.8705], ["O", 0.9012, 0.0132, 0.5528], ["Nd", 0.5321, 0.9834, 0.7915], ["Ga", 0.5518, 0.4491, 0.5103]]}, "structure_after_r2scan": {"lattice_angstrom": [[10.88, 0.0, 0.0], [0.0, 10.88, 0.0], [0.0, 0.0, 32.05]], "sites_fractional": [["Si", 0.0062, 0.0144, 0.4229], ["Si", 0.2208, 0.2147, 0.4301], ["Si", 0.02, 0.5148, 0.4289], ["Si", 0.2269, 0.7317, 0.4312], ["Si", 0.5197, 0.0042, 0.4261], ["Si", 0.7328, 0.211, 0.422], ["Si", 0.5154, 0.5125, 0.4212], ["Si", 0.7225, 0.7215, 0.4263], ["Si", 0.1272, 0.3699, 0.3869], ["Si", 0.371, 0.1178, 0.3868], ["Si", 0.1237, 0.8707, 0.3852], ["Si", 0.3684, 0.6262, 0.385], ["Si", 0.6251, 0.3658, 0.3832], ["Si", 0.8754, 0.1204, 0.3776], ["Si", 0.6249, 0.8679, 0.3822], ["Si", 0.8768, 0.6221, 0.386], ["Si", 0.0009, 0.2542, 0.3397], ["Si", 0.2498, 0.9951, 0.3412], ["Si", 0.9985, 0.7482, 0.3411], ["Si", 0.2477, 0.4972, 0.3414], ["Si", 0.4951, 0.2443, 0.3411], ["Si", 0.7474, 0.9942, 0.3383], ["Si", 0.4947, 0.7476, 0.3401], ["Si", 0.7516, 0.4964, 0.3412], ["Si", 0.125, 0.125, 0.297], ["Si", 0.375, 0.375, 0.297], ["Si", 0.125, 0.625, 0.297], ["Si", 0.375, 0.875, 0.297], ["Si", 0.625, 0.125, 0.297], ["Si", 0.875, 0.375, 0.297], ["Si", 0.625, 0.625, 0.297], ["Si", 0.875, 0.875, 0.297], ["Si", 0.0, 0.0, 0.2546], ["Si", 0.25, 0.25, 0.2546], ["Si", 0.0, 0.5, 0.2546], ["Si", 0.25, 0.75, 0.2546], ["Si", 0.5, 0.0, 0.2546], ["Si", 0.75, 0.25, 0.2546], ["Si", 0.5, 0.5, 0.2546], ["Si", 0.75, 0.75, 0.2546], ["Si", 0.125, 0.375, 0.2122], ["Si", 0.375, 0.125, 0.2122], ["Si", 0.125, 0.875, 0.2122], ["Si", 0.375, 0.625, 0.2122], ["Si", 0.625, 0.375, 0.2122], ["Si", 0.875, 0.125, 0.2122], ["Si", 0.625, 0.875, 0.2122], ["Si", 0.875, 0.625, 0.2122], ["Si", 0.0, 0.25, 0.1697], ["Si", 0.25, 0.0, 0.1697], ["Si", 0.0, 0.75, 0.1697], ["Si", 0.25, 0.5, 0.1697], ["Si", 0.5, 0.25, 0.1697], ["Si", 0.75, 0.0, 0.1697], ["Si", 0.5, 0.75, 0.1697], ["Si", 0.75, 0.5, 0.1697], ["Si", 0.125, 0.125, 0.1273], ["Si", 0.375, 0.375, 0.1273], ["Si", 0.125, 0.625, 0.1273], ["Si", 0.375, 0.875, 0.1273], ["Si", 0.625, 0.125, 0.1273], ["Si", 0.875, 0.375, 0.1273], ["Si", 0.625, 0.625, 0.1273], ["Si", 0.875, 0.875, 0.1273], ["Si", 0.9984, 0.0021, 0.083], ["Si", 0.2493, 0.2527, 0.0833], ["Si", 0.0003, 0.501, 0.0857], ["Si", 0.2467, 0.7548, 0.085], ["Si", 0.5003, 0.0013, 0.084], ["Si", 0.7468, 0.2538, 0.0832], ["Si", 0.499, 0.5021, 0.0828], ["Si", 0.7483, 0.7526, 0.083], ["Si", 0.1262, 0.3839, 0.0412], ["Si", 0.3763, 0.1286, 0.0409], ["Si", 0.1266, 0.8796, 0.04], ["Si", 0.3747, 0.6357, 0.0423], ["Si", 0.6219, 0.379, 0.0372], ["Si", 0.8748, 0.1318, 0.0401], ["Si", 0.625, 0.8802, 0.0391], ["Si", 0.8809, 0.6277, 0.0426], ["Si", 0.9796, 0.2811, 0.9995], ["Si", 0.2685, 0.9907, 0.9976], ["Si", 0.0235, 0.7315, 0.9989], ["Si", 0.2346, 0.5318, 0.9998], ["Si", 0.517, 0.2277, 0.9948], ["Si", 0.7326, 0.0272, 0.9971], ["Si", 0.4728, 0.7798, 0.9972], ["Si", 0.7749, 0.4904, 0.9992], ["O", 0.8717, 0.1524, 0.63], ["O", 0.6194, 0.1222, 0.9821], ["Ga", 0.0871, 0.6371, 0.7777], ["O", 0.669, 0.9582, 0.8455], ["Ga", 0.5771, 0.2594, 0.5766], ["Ga", 0.363, 0.7479, 0.7677], ["O", 0.624, 0.2, 0.8017], ["O", 0.782, 0.9753, 0.9529], ["O", 0.7805, 0.3872, 0.6571], ["O", 0.2303, 0.5383, 0.5655], ["Ga", 0.3758, 0.7861, 0.6801], ["Nd", 0.105, 0.9149, 0.797], ["O", 0.2191, 0.2507, 0.7361], ["Ga", 0.6056, 0.2416, 0.7414], ["Nd", 0.6188, 0.9115, 0.9115], ["O", 0.5135, 0.7296, 0.6479], ["Ga", 0.6857, 0.7213, 0.6648], ["Nd", 0.9111, 0.3666, 0.8987], ["O", 0.7355, 0.5561, 0.9548], ["Ga", 0.7387, 0.2263, 0.66], ["O", 0.0857, 0.0161, 0.7291], ["Nd", 0.7559, 0.9839, 0.4986], ["Nd", 0.8724, 0.9709, 0.7044], ["O", 0.7427, 0.7523, 0.8929], ["Nd", 0.8859, 0.4617, 0.7154], ["Nd", 0.3021, 0.0714, 0.7024], ["O", 0.9026, 0.2988, 0.5508], ["O", 0.4933, 0.9408, 0.4718], ["O", 0.5702, 0.2065, 0.634], ["Ga", 0.8527, 0.1512, 0.5718], ["Ga", 0.0333, 0.2242, 0.6458], ["O", 0.3288, 0.4471, 0.787], ["O", 0.7199, 0.432, 0.5201], ["O", 0.8379, 0.3466, 0.8332], ["O", 0.2332, 0.7108, 0.8015], ["O", 0.6336, 0.1025, 0.4387], ["O", 0.0895, 0.8038, 0.5675], ["Nd", 0.8326, 0.1197, 0.8245], ["Ga", 0.087, 0.7285, 0.6825], ["O", 0.4608, 0.2754, 0.9494], ["O", 0.1206, 0.6245, 0.4459], ["O", 0.5729, 0.4959, 0.8198], ["Ga", 0.0647, 0.1805, 0.74], ["O", 0.5058, 0.3742, 0.7061], ["Nd", 0.2441, 0.4561, 0.7159], ["O", 0.1479, 0.1023, 0.6446], ["O", 0.3882, 0.9572, 0.6452], ["O", 0.974, 0.833, 0.659], ["O", 0.1898, 0.8699, 0.8832], ["O", 0.2083, 0.0572, 0.9578], ["O", 0.4816, 0.1226, 0.737], ["O", 0.0662, 0.5614, 0.688], ["O", 0.8717, 0.3811, 0.9837], ["O", 0.6234, 0.611, 0.4343], ["O", 0.4619, 0.4591, 0.4645], ["Nd", 0.0919, 0.647, 0.5255], ["Nd", 0.5014, 0.5181, 0.928], ["Ga", 0.3266, 0.2088, 0.5251], ["O", 0.5627, 0.6061, 0.5355], ["Nd", 0.8066, 0.7992, 0.824], ["O", 0.3202, 0.038, 0.534], ["Nd", 0.8888, 0.8214, 0.5938], ["O", 0.6225, 0.3382, 0.8843], ["Ga", 0.7104, 0.693, 0.5268], ["O", 0.0348, 0.2428, 0.9545], ["O", 0.3048, 0.4749, 0.9594], ["O", 0.1181, 0.3928, 0.8787], ["O", 0.6784, 0.1292, 0.5626], ["O", 0.7272, 0.1514, 0.7096], ["O", 0.8893, 0.1557, 0.8904], ["Ga", 0.8475, 0.6732, 0.9273], ["O", 0.2653, 0.7826, 0.4785], ["O", 0.1781, 0.1333, 0.875], ["Nd", 0.5654, 0.9445, 0.6072], ["O", 0.4855, 0.295, 0.5304], ["O", 0.3132, 0.9848, 0.8127], ["O", 0.3703, 0.5762, 0.8776], ["O", 0.3717, 0.3162, 0.865], ["Ga", 0.3713, 0.892, 0.5093], ["O", 0.9534, 0.7832, 0.9573], ["Nd", 0.231, 0.2734, 0.927], ["O", 0.8735, 0.645, 0.5445], ["Nd", 0.1524, 0.6571, 0.8768], ["O", 0.3744, 0.8887, 0.9834], ["O", 0.727, 0.6362, 0.7122], ["O", 0.004, 0.7026, 0.8226], ["Nd", 0.4176, 0.6223, 0.5893], ["O", 0.9481, 0.9397, 0.8477], ["O", 0.2718, 0.2593, 0.4746], ["Ga", 0.8576, 0.3564, 0.4988], ["O", 0.0612, 0.371, 0.6205], ["O", 0.2312, 0.7635, 0.6512], ["O", 0.4517, 0.0616, 0.8885], ["O", 0.9649, 0.581, 0.9037], ["O", 0.3532, 0.88, 0.7296], ["O", 0.9765, 0.2631, 0.7002], ["Nd", 0.2187, 0.9484, 0.5987], ["O", 0.7445, 0.7689, 0.4745], ["Ga", 0.6754, 0.359, 0.8218], ["Nd", 0.8025, 0.4733, 0.5918], ["Nd", 0.5638, 0.5536, 0.7489], ["O", 0.7668, 0.6545, 0.6209], ["O", 0.0289, 0.1644, 0.7953], ["O", 0.1097, 0.1153, 0.4388], ["Nd", 0.0115, 0.0087, 0.9137], ["O", 0.0735, 0.4727, 0.7678], ["O", 0.524, 0.7635, 0.7836], ["O", 0.2668, 0.2523, 0.5749], ["O", 0.0657, 0.7646, 0.7401], ["Ga", 0.4112, 0.4683, 0.8356], ["O", 0.7166, 0.89, 0.6538], ["O", 0.6896, 0.8442, 0.5539], ["O", 0.1319, 0.6336, 0.9829], ["O", 0.9687, 0.4648, 0.4743], ["O", 0.9242, 0.9574, 0.4593], ["O", 0.7049, 0.3877, 0.7562], ["Ga", 0.5002, 0.2264, 0.8893], ["O", 0.5198, 0.725, 0.9525], ["O", 0.8045, 0.2303, 0.4665], ["O", 0.5761, 0.4232, 0.6003], ["O", 0.3992, 0.822, 0.5621], ["O", 0.8185, 0.9401, 0.77], ["O", 0.3724, 0.6395, 0.7201], ["Ga", 0.2142, 0.3943, 0.5979], ["Nd", 0.1796, 0.3031, 0.8182], ["Ga", 0.4938, 0.3657, 0.6499], ["O", 0.3379, 0.4338, 0.6403], ["Ga", 0.2893, 0.0051, 0.8701], ["O", 0.8979, 0.0046, 0.5521], ["Nd", 0.5176, 0.99, 0.792], ["Ga", 0.5551, 0.4471, 0.5106]]}, "definitions": "The barrier for holes is the channel's valence edge less the insulator's, and that for electrons is the insulator's conduction edge less the channel's. By our own rule, the glass's valence edge passes over one filled level for every 20 anions, which in oxides usually puts it 0.2 to 0.7 eV under the highest, and with nitrogen can put it further. Its conduction edge passes over up to as many empty levels that are spread over fewer than ten atoms.", "run_times": ["r²SCAN and HSE06 on the channel's crystal in our DFT code (8 atoms): 26 s on 16 vCPUs (Intel Xeon).", "melt, quench and vibrations of the glass with PET-MAD, 6 runs (105 atoms): 993 to 2,172 s each on 4 vCPUs (AMD EPYC, Intel Xeon).", "r²SCAN relaxation of the glass in our DFT code, 6 runs (105 atoms): 308 to 794 s each on 16 vCPUs (AMD EPYC, Intel Xeon).", "levels of the glass in our DFT code, once with HSE06 and twice with dielectric-dependent PBE0, 6 runs (105 atoms): 303 to 572 s each on 16 vCPUs (AMD EPYC, Intel Xeon).", "melt and quench of the insulator on the channel with PET-MAD, 10 runs (219 atoms): 493 to 1,803 s each on 16 vCPUs (AMD EPYC, Intel Xeon).", "r²SCAN relaxation of the stack in our DFT code, 10 runs (219 atoms): 179 to 443 s each on 16 vCPUs (Intel Xeon)."]}